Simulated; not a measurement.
{"formula": "YGa2Al", "space_group": "Cmcm", "property": "Bader charges", "method": {"name": "r²SCAN, with Bader's analysis of the density", "program": "our DFT code", "known_error": "In our tests on over 100 crystals, our DFT code's and VASP's mean charges of an element differed by 0.01 e in the median, and by about 0.3 e at most, in perchlorates, where our DFT code's match a calculation with all the electrons."}, "notes": ["A Bader charge is not an oxidation state: in a salt it's usually smaller, and in an alloy it also counts how the atoms share the space.", "Our own script averages the atoms' charges, and gives any maximum of the density on a bond between two like atoms of a non-metal or metalloid to those atoms.", "Electrons between the atoms, as in an electride, count as an atom's unless the density has a maximum there."], "structure": {"cell": {"a": 4.215, "b": 10.968, "c": 6.675}, "sites": [["Y", "4c", 0, 0.0742, 0.25], ["Ga", "8f", 0, 0.3837, 0.0597], ["Al", "4c", 0, 0.7898, 0.25]], "relaxed_in": "r²SCAN", "starting_structure": "a calculated one from the Alexandria database"}, "values": {"mean_charges_e": {"Y": 1.52, "Ga": -1.13, "Al": 0.74}, "mean_basin_volumes_Å3": {"Y": 16.4, "Ga": 23.3, "Al": 14.1}}, "ground_state": {"method": "r²SCAN", "program": "our DFT code", "energy_above_hull_meV_per_atom": 77, "magnetic_order": "none"}, "run_times": {"this_property": ["Our DFT code, r²SCAN single point with Bader charges (8 atoms, 600 k-points): 40 s on 4 vCPUs (Intel Xeon)."]}}